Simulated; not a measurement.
{"formula": "BP", "space_group": "P6_3mc", "property": "point defect", "of": {"defect": "Si on P's site"}, "method": {"name": "DD-RSH-CAM supercell at one k-point, with the atoms held where r²SCAN left them after a search in PBEsol, and corrected for its size", "program": "VASP 6.6.1, with our DFT code for the band gap and the permittivities, and pydefect 0.10.1 for the correction", "known_error": "Four deep acceptors' levels were 0.4 to 1.2 eV deeper than measured."}, "notes": ["Charges from +1 to −1 were calculated, in a supercell of 72 atoms whose images lie 9.6 Å apart. There, at one mean-value k-point, away from Γ, VASP relaxed six defect structures with PBEsol, and then, with r²SCAN, the best at each charge that the defect held. A relaxation stops, often at its first step in the second functional, once it is predicted to gain under 4 meV more in the first or 8 meV in the second, and that gain is counted. One that runs out of steps may have up to 50 meV left. The size correction (after Kumagai and Oba) uses a static permittivity of 8.6 to 9.1 by axis.", "The remaining notes are on the crystal's structure and ground state.", "A real form can lie above another if it is made at high pressure or temperature. DFT can also misrank two forms, as r²SCAN puts rutile above anatase, and hcp Co above bcc.", "The gap in r²SCAN is typically 20 to 30% too narrow, by our tests."], "caution": "Some of these results are doubtful; see the notes after them.", "structure": {"cell": {"a": 3.191, "c": 5.295}, "sites": [["B", "2b", "1/3", "2/3", 0], ["P", "2b", "1/3", "2/3", 0.3742]], "relaxed_in": "r²SCAN", "starting_structure": "a calculated one from the Materials Project"}, "values": {}, "ground_state": {"method": "r²SCAN", "program": "our DFT code", "energy_above_hull_meV_per_atom": 14, "magnetic_order": "none"}, "notes_on_the_results": {"notes": ["VASP then ran DD-RSH-CAM on two of the defect's structures and on the perfect cell, with the atoms held. Those are the states that were stable in r²SCAN or might become so, and the hybrid hasn't tested any other charge. The valence-band top is the perfect cell's highest level, moved by r²SCAN's step from its k-point to the true top, and the gap of 1.7 eV is DD-RSH-CAM's by our DFT code. DD-RSH-CAM's share of exact exchange falls from 100% at short range to 12% at long range, which is the inverse of the crystal's electronic permittivity, and is half way between at 0.3 Å.", "Its levels in DD-RSH-CAM aren't settled, since at a charge of 0 a carrier has a wide orbital, which in so small a cell gains up to 0.2 eV too much by exchange with itself.", "Counting from the valence-band top, the study from r²SCAN's energies, in HSE06's gap of 1.7 eV, has (0/−1) shallow, about 0.077 eV from the valence-band top by a hydrogen-like model.", "These further numbers aren't settled. By DD-RSH-CAM's own states, at 0 and −1, (0/−1) lies 0.20 eV above the valence-band top. The energy of so spread a hole depends on the cell. At its one k-point, the perfect crystal's highest filled level lies 0.50 eV below the valence-band top, and the hole gains up to 0.22 eV by exchange with itself.", "The remaining notes are on the crystal's structure and ground state.", "The crystal lies 14 meV per atom above another structure of this formula, a measured one (COD 9008835) in space group F-43m."]}, "run_times": {"this_property": ["Our DFT code, r²SCAN DFPT permittivity and Born charges with their ground state (4 atoms, 405 k-points, further k-points of its own for the field's response): 6 s on 4 vCPUs (AMD EPYC 9R45).", "Our DFT code, RPA@r²SCAN dielectric matrix at one q-point with its ground state (4 atoms, 18 k-points, 419 empty bands, 150 eV screening cutoff): 3 s on 4 vCPUs (AMD EPYC).", "Our DFT code, DD-RSH-CAM single point (4 atoms, 405 k-points): 9 s on 16 vCPUs (AMD EPYC 7R43).", "Our DFT code, DD-RSH-CAM's screened stand-in single point with band energies (4 atoms, 405 k-points, bands at 1 k-point): 6 s on 16 vCPUs (AMD EPYC).", "Our DFT code, r²SCAN single point (4 atoms, 245 k-points): 3 s on 4 vCPUs (Intel Xeon 6975P-C).", "Our DFT code, HSE06 single point with band energies (4 atoms, 405 k-points, bands at 1 k-point): 20 s on 16 vCPUs (Intel Xeon).", "Our DFT code, r²SCAN single point with band energies (4 atoms, 486 k-points, bands at 4 k-points): 3 s on 4 vCPUs (Intel Xeon 6975P-C).", "Our DFT code, r²SCAN DFPT Γ-point phonons, permittivity and Born charges with their ground state (4 atoms, 405 k-points, further k-points of its own for the field's response): 23 s on 4 vCPUs (Intel Xeon).", "pydefect, finite-size charge corrections, 7 runs: 2 s each on 4 vCPUs, summing to 14 s.", "Its runs, timed or not, include those on the perfect crystal, and the semilocal search for the defect's structures."]}}